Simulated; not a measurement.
{"formula": "Hf3AlN", "space_group": "Cmcm", "property": "dilute substitutional solute", "of": {"solute": "Y"}, "method": {"name": "r²SCAN supercell, relaxed in a fixed cell and corrected for its strain", "program": "our DFT code", "known_error": "In pure non-magnetic metals, plain r²SCAN missed 22 measured heats of solution by 0.13 eV on average and up to 0.5, 32 changes of volume by 0.6 Å³ and up to 3.8, with transition metals' the worst, and 18 bindings with a vacancy by 0.07 eV and up to 0.2, and all three heats at saturation were 0.3 to 0.7 eV too high; no compound was checked."}, "notes": ["One atom of Y took the place of one of Hf or Al or N in a supercell of 60 atoms that repeats every 9.9 Å, and the atoms were relaxed in the fixed cell. Each of four unlike sites was calculated.", "An element's sites are numbered in the order in which the structure lists them.", "The values leave out spin–orbit coupling."], "caution": "Some of these results are doubtful; see the notes after them.", "values": {"replaces": "Hf", "site": ["Hf", "4c", 0, 0.0434, 0.25], "heat_of_solution_from_its_element_eV": 0.26, "chemical_potential_of_the_replaced_atom_for_that_heat_from_its_element_eV": -0.44, "heat_of_solution_at_saturation_eV": 0.71, "change_of_volume_Å3_per_solute_atom": 7.2}, "structure": {"cell": {"a": 3.308, "b": 11.345, "c": 8.856}, "sites": [["Hf", "4c", 0, 0.0434, 0.25], ["Hf", "8f", 0, 0.3714, 0.0421], ["Al", "4c", 0, 0.7468, 0.25], ["N", "4a", 0, 0, 0]], "relaxed_in": "r²SCAN", "starting_structure": "a calculated one from the Materials Project"}, "ground_state": {"method": "r²SCAN", "program": "our DFT code", "energy_above_hull_meV_per_atom": 0, "magnetic_order": "none"}, "repeats": [{"of": "a solute", "report": ["Y as a solute, by VASP in r²SCAN, with the atoms where our DFT code left them, and our DFT code's values in brackets: its heat of solution is 0.29 eV (0.26), its heat at saturation is 0.73 eV (0.71) and it changes the volume by 7.3 Å³ (7.2).", "Only the sites that gave those values were repeated. The repeat keeps the first calculation's atoms and supercell, so it doesn't show whether a lower form was missed, or test the supercell's size. It takes the first calculation's corrections for finer k-points and for the cell's swelling, its bulk modulus, and its chemical potentials as counted from the elements."], "run_times": {"this_calculation": ["Our DFT code, r²SCAN single point (10 atoms, 96 k-points): 7 s on 4 vCPUs (AMD EPYC 9R45)."]}}], "notes_on_the_results": {"notes": ["Its heat of solution on Hf1 is 0.26 eV, counted from hcp Y (space group P6_3/mmc, ferromagnetic in r²SCAN, unlike the real metal; the moments lower that metal by about 40 meV per Y atom). That is for the growth of the host that favours the solute most, with a chemical potential, counted from the element at 0 K, of −0.44 eV for Hf, in equilibrium with solid HfAl₂ from the Materials Project and solid HfN from OQMD. The heat would be 0.35 eV on Hf2, 2.34 eV on Al and 6.52 eV on N, in the growth that favours each. So those differences needn't be site preferences. The Y prefers the site of Hf1 to that of Al by 2.58 eV where the host is grown poorest in Hf, the site of Hf1 to that of Al by 1.64 eV where it is poorest in Al, and the site of Hf1 to that of Al by 1.69 eV where it is poorest in N. At saturation the heat on Hf1 is 0.71 eV, with chemical potentials, counted from the elements at 0 K, of −0.03 eV for Y and −0.01 eV for Hf, in equilibrium with solid Y₃AlN (structure by analogy). That heat depends on how stable solid Y₃AlN really is, for which only a predicted structure was used. The higher the heat at saturation, the less dissolves.", "With the Y on Hf1, relaxing moves the nearest atoms: 2 N by 0.09 Å outwards. The Y stays on the site, and as nearest neighbours has 2 N at 2.36 Å. By the cell's stress and the host's bulk modulus, each atom of Y would swell the crystal by 7.2 Å³, or 43% of a mean atom's volume. For the fixed cell's strain, 0.02 eV has been taken off its energy there. This state has no moments, and no run started with one on the solute.", "On Hf2 the Y would change the volume by +7.5 Å³, and has 2 N at 2.35 Å. On Al it would change the volume by +10.3 Å³, and has 9 Hf at 2.94 to 3.47 Å and 2 Al at 3.26 Å. On N it would change the volume by +24.3 Å³, ends 1.17 Å off the site, and has 3 Hf at 2.42 to 2.46 Å and 1 Al at 2.76 Å.", "No site between the atoms was calculated. Each cell was relaxed again after the Y had been pushed 0.3 Å off its place, so that no symmetry could hold it. That lowered the cell's energy by 1.30 eV for the lone Y on N, and the results above are for that form. A lower form may still have been missed. Zero-point motion and the entropy of vibrations are left out."]}, "run_times": {"this_property": ["Our DFT code, r²SCAN single point (10 atoms, 864 k-points): 23 s on 4 vCPUs (AMD EPYC 9R45).", "Our DFT code, r²SCAN single point, 7 runs: from 13 s (10 atoms, 864 k-points) to 7.2 min (60 atoms, 144 k-points) on 16 vCPUs (AMD EPYC), summing to 22 min.", "Our DFT code, r²SCAN relaxation in a fixed cell, 13 runs (60 atoms, 16 k-points): from 37 s (4 steps) to 3.1 min (12 steps) on 16 vCPUs (AMD EPYC), summing to 16 min.", "Its runs, timed or not, include those on the perfect crystal, but not any shared ones behind its elements' energies and its competing phases."]}}